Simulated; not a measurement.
{"formula": "RbVI3", "space_group": "P6_3cm", "property": "band gap", "method": {"name": "HSE06, without phonons or spin–orbit coupling, but for the values that name the coupling", "program": "dft", "known_error": "In our tests on 44 magnetic insulators of 3d metals, HSE06 missed the measured gap, mostly an edge of absorption, by 0.7 eV on average, and was usually too wide."}, "notes": ["HSE06's band edges were sought on its k-mesh, at points where the ground state's bands lie at or near their edges, and where its own levels pointed to a narrower gap. So a place that symmetry doesn't fix is usually taken from those bands, and is only rough.", "Excitations within a partly filled d shell can absorb light far below this gap.", "That is with the moments along c, and is only an estimate, since a magnet's band edges may be other states in the two methods.", "Coordinates of k are in the reciprocal axes of the conventional cell.", "The remaining notes are on the crystal's structure and ground state.", "r²SCAN+U+rVV10 can choose the wrong magnetic order, or give one to a crystal that really has none."], "caution": "The crystal's structure or ground state is in some doubt; see the notes after the results.", "values": {"band_gap_eV": 3.73, "gap_type": "indirect", "valence_top_at": "A", "conduction_bottom_at": "Γ", "least_direct_gap_eV": 3.8, "least_direct_gap_at": "near k = (0.22, 0, 0.44)", "band_gap_with_spin_orbit_eV": 3.7, "sizes_of_the_largest_moments_within_atomic_spheres_μB": {"V": 2.67}}, "measured": ["Measured: ordered moment 1.44 μB (for V, at a low temperature, by neutron scattering).", "Measured: ordered moment 1.44 μB (for V, neutron diffraction)."], "structure": {"cell": {"a": 13.767, "c": 6.86}, "sites": [["Rb", "6c", 0.3374, 0, 0], ["V", "2a", 0, 0, 0.1623], ["V", "4b", "1/3", "2/3", 0.3033], ["I", "6c", 0.166, 0, 0.411], ["I", "12d", 0.1683, 0.4995, 0.5541]], "relaxed_in": "r²SCAN+U+rVV10 (U = 1 eV on V)", "starting_structure": "a measured one from the Crystallography Open Database"}, "ground_state": {"method": "r²SCAN+U+rVV10", "program": "dft", "energy_above_hull_meV_per_atom": 2, "band_gap_eV": 2.83, "band_gap_with_spin_orbit_eV": 2.79, "magnetic_order": "antiferromagnetic"}, "notes_on_the_results": {"notes": ["The gap with spin–orbit coupling is HSE06's, less the 0.03 eV that the coupling takes from the gap in r²SCAN+U+rVV10 on this structure.", "The remaining notes are on the crystal's structure and ground state.", "In its magnetic order, a distortion shifts atoms by up to 0.02 Å, which is averaged out in the structure that is given."]}, "run_times": {"this_property": ["HSE06 single point with band energies (30 atoms, 9 k-points, bands at 3 k-points, spin-polarised): 3.1 min on 32 vCPUs (AMD EPYC)."]}}